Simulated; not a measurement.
{"formula": "Mn2Pd7Au2", "space_group": "Imm2", "property": "plasma frequency and Fermi velocity", "method": {"name": "r²SCAN", "program": "The DFT code and BoltzTraP2 26.3.1", "known_error": "In our tests on 28 metals, its plasma frequencies missed the measured ones by 13% in the median and were mostly too high, most of all in the magnets Fe and FeSn, at 1.7 and 2.6 times the measured."}, "notes": ["BoltzTraP2 interpolated the bands from 7676 irreducible k-points. The sums over the Fermi surface are at 300 K, without spin–orbit coupling. The plasma frequency is Drude's, unscreened. All electrons are taken to have one mean free path λ, which isn't calculated. Correlations that make electrons heavier are left out.", "These are the figures of the magnetic order that is given, and can change much with that order.", "The remaining notes are on the crystal's structure and ground state.", "r²SCAN can give a metal moments that are too large, or that the real one lacks, and can choose the wrong order."], "structure": {"cell": {"a": 4.179, "b": 12.03, "c": 6.929}, "sites": [["Mn", "4d", 0, 0.1984, 0], ["Pd", "2a", 0, 0, 0.193], ["Pd", "4d", 0, 0.1534, 0.4943], ["Pd", "4d", 0, 0.3419, 0.7125], ["Pd", "4d", 0, 0.3441, 0.2812], ["Au", "2a", 0, 0, 0.8006], ["Au", "2b", 0, 0.5, 0.9905]], "relaxed_in": "r²SCAN", "starting_structure": "a calculated one from the Alexandria database"}, "values": {"plasma_frequency_eV": 3.58, "rms_fermi_velocity_1e5_m_per_s": 4.9, "resistivity_times_mean_free_path_1e-16_ohm_m2": 20.2, "lowest_plasma_frequency_eV": 3.35, "highest_plasma_frequency_eV": 3.84, "resistivity_times_mean_free_path_along_best_axis_1e-16_ohm_m2": 17.4, "resistivity_times_mean_free_path_along_worst_axis_1e-16_ohm_m2": 23.0}, "ground_state": {"method": "r²SCAN", "program": "dft", "energy_above_hull_meV_per_atom": 87, "magnetic_order": "antiferromagnetic"}, "notes_on_the_results": {"notes": ["The plasma frequency is 3.84 eV along a, 3.52 along c and 3.35 along b, with a root mean square of 3.58. On their own k-mesh, these sums have 0.32 states per eV and atom at the Fermi level.", "The resistivity times λ is 17.4 × 10⁻¹⁶ Ω m² along a, 20.9 along c and 23.0 along b, with a harmonic mean of 20.2."]}, "run_times": {"this_property": ["r²SCAN single point with band energies, 34 runs (11 atoms, 480 k-points, spin-polarised): from 48 s (bands at 320 k-points) to 4.6 min (bands at 427 k-points) on 16 vCPUs, summing to 74 min.", "BoltzTraP2, band interpolation and Boltzmann transport, 4 runs (11 atoms, 14 bands): from 12 s (352 irreducible k-points) to 42 s (2,684 irreducible k-points) on 4 vCPUs, summing to 82 s.", "BoltzTraP2, band interpolation and Boltzmann transport (11 atoms, 14 bands, 7,676 irreducible k-points): 2.4 min on 32 vCPUs (AMD EPYC).", "Together these used 21 vCPU-hours."]}}